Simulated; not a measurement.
{"formula": "C10H11Br3N4NiO", "space_group": "P-1", "property": "orbital make-up of the electronic states", "method": {"name": "r²SCAN+rVV10, with Löwdin's projections of the states", "program": "our DFT code", "known_error": "In our tests on 61 crystals, our DFT code and VASP agreed within 0.05 eV on a centre and 1 point on a share nine times in ten, but another choice of orbitals often changes a share by 10 to 60% of itself, and typically moves a centre by 0.1 eV, or by 0.3 for an early metal's d and 0.7 for a metal's p."}, "notes": ["Our DFT code projects the states on free atoms' orbitals, made orthogonal by Löwdin's method, and our own script averages over energy, so counts and shares are approximate.", "A shell's centre is the mean energy of the middle 80% of its filled states, over all its element's atoms, and its marks are the means around their 10% and 90% points. Its count includes its share of the bonds, so a formally empty shell has one too.", "Energies are from the valence-band top, and states are counted down to −12 eV. A shell may have gaps between its marks, so its centre is a mean and needn't be a level. Weight in a distant band can pull a mark far out, and the centre too.", "The shares of the highest filled and the lowest empty state are means over any states that are degenerate with them. Those within 0.3 eV can differ, since a flatter band nearby can outweigh that state.", "The rest of the states lies in shells that aren't named, such as most elements' outer s, or in no orbital, as between the atoms. Most metals' empty p shells aren't projected on, so their neighbours' counts and shares take in part of that weight.", "These states are calculated without spin–orbit coupling, which would split Br 4p.", "The remaining notes are on the crystal's structure and ground state.", "Without a U, the gap in r²SCAN+rVV10 of a compound with moments on an open d shell can be several times too narrow.", "r²SCAN+rVV10 can choose the wrong magnetic order, or give one to a crystal that really has none."], "caution": "Some of these results are doubtful; see the notes after them.", "structure": {"cell": {"a": 8.117, "b": 9.351, "c": 10.509, "alpha": 90.38, "beta": 102.92, "gamma": 112.29}, "sites": [["Ni", "2i", 0.086, 0.1085, 0.1632], ["C", "2i", 0.0125, 0.387, 0.1834], ["C", "2i", 0.0795, 0.5134, 0.826], ["C", "2i", 0.2149, 0.4437, 0.248], ["C", "2i", 0.254, 0.818, 0.9222], ["C", "2i", 0.2653, 0.5702, 0.8865], ["C", "2i", 0.3547, 0.7258, 0.9363], ["C", "2i", 0.3706, 0.9364, 0.2464], ["C", "2i", 0.408, 0.866, 0.6265], ["C", "2i", 0.4232, 0.3188, 0.3225], ["C", "2i", 0.4501, 0.1765, 0.3155], ["O", "2i", 0.0059, 0.0545, 0.3373], ["N", "2i", 0.0745, 0.7632, 0.8641], ["N", "2i", 0.2708, 0.3146, 0.2512], ["N", "2i", 0.3124, 0.05, 0.2359], ["N", "2i", 0.4597, 0.0175, 0.6714], ["H", "2i", 0.0074, 0.3925, 0.7865], ["H", "2i", 0.0541, 0.0546, 0.6488], ["H", "2i", 0.0931, 0.1103, 0.4195], ["H", "2i", 0.2434, 0.4997, 0.3471], ["H", "2i", 0.2926, 0.5327, 0.1923], ["H", "2i", 0.2962, 0.8202, 0.1979], ["H", "2i", 0.3153, 0.9405, 0.9579], ["H", "2i", 0.338, 0.4932, 0.8936], ["H", "2i", 0.3873, 0.0877, 0.6466], ["H", "2i", 0.5002, 0.7747, 0.9836], ["H", "2i", 0.4727, 0.5779, 0.6167], ["Br", "2i", 0.144, 0.1587, 0.9351], ["Br", "2i", 0.1823, 0.7523, 0.5132], ["Br", "2i", 0.2822, 0.2774, 0.6037]], "relaxed_in": "r²SCAN+rVV10", "starting_structure": "a measured one from the Crystallography Open Database"}, "values": {"filled_shells": {"Ni 3d": {"electrons_per_atom": 8.3, "centre_eV": -1.71, "lower_mark_eV": -4.3, "upper_mark_eV": -0.4}, "C 2p": {"electrons_per_atom": 2.6, "centre_eV": -5.83, "lower_mark_eV": -10.0, "upper_mark_eV": -1.9}, "O 2p": {"electrons_per_atom": 5.0, "centre_eV": -5.35, "lower_mark_eV": -8.7, "upper_mark_eV": -2.1}, "N 2p": {"electrons_per_atom": 3.5, "centre_eV": -5.55, "lower_mark_eV": -10.5, "upper_mark_eV": -2.0}, "H 1s": {"electrons_per_atom": 0.6, "centre_eV": -6.91, "lower_mark_eV": -10.4, "upper_mark_eV": -3.4}, "Br 4p": {"electrons_per_atom": 5.4, "centre_eV": -2.04, "lower_mark_eV": -4.7, "upper_mark_eV": -0.8}}, "shares_within_0.3_eV_of_the_valence_band_top_percent": {"Ni 3d": 34, "Br 4p": 28, "N 2p": 23, "C 2p": 3, "H 1s": 3, "O 2p": 1, "the rest": 8}, "shares_within_0.3_eV_of_the_conduction_band_bottom_percent": {"C 2p": 47, "N 2p": 27, "Ni 3d": 13, "Br 4p": 4, "H 1s": 4, "O 2p": 1, "the rest": 5}, "shares_of_the_highest_filled_state_percent": {"Ni 3d": 34, "N 2p": 26, "Br 4p": 25, "C 2p": 4, "H 1s": 3, "O 2p": 1, "the rest": 8}, "shares_of_the_lowest_empty_state_percent": {"C 2p": 51, "N 2p": 27, "Ni 3d": 10, "H 1s": 4, "Br 4p": 3, "the rest": 5}, "other_spins_edge_below_the_valence_band_top_eV": 0.4, "other_spins_edge_above_the_conduction_band_bottom_eV": 0.01, "top_and_bottom_have_opposite_spins": true}, "ground_state": {"method": "r²SCAN+rVV10", "program": "our DFT code", "energy_above_hull_meV_per_atom": 236, "magnetic_order": "ferromagnetic", "kind_of_order_is_decided_in_this_method": false}, "notes_on_the_results": {"notes": ["What a shell has below the lowest energy that is counted, as in the 2s bands of N, O and F, is left out, so its count can be short. That limit may run through a band here, so the marks and centres of C 2p, N 2p and H 1s may depend on it.", "The remaining notes are on the crystal's structure and ground state.", "Its volume ends 5% smaller than in the measured structure from which it began. The calculation leaves out thermal and zero-point expansion.", "The magnetic order is undecided, since the lowest states are too close to rank with confidence.", "The gap depends on the order: in r²SCAN+rVV10 and on the same k-points, another state, with opposed spins and no net moment, has a gap that is 0.05 eV wider."]}, "run_times": {"this_property": ["Our DFT code, r²SCAN+rVV10 single point with density of states (60 atoms, 36 k-points, 336-point k-mesh for the density of states, spin-polarised): 8.0 min on 16 vCPUs (Intel Xeon)."]}}